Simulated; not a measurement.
{"formula": "Sr3Cu2In7", "space_group": "R-3m", "property": "optical response and colour of a metal", "method": {"name": "r²SCAN", "program": "dft", "known_error": "In our tests on 21 metals, its reflectance near 633 nm missed the measured one by 4 percentage points in the median, but by 19 to 28 in copper, TiN and AuAl₂, and in an earlier test by 38 in VN."}, "notes": ["The spectrum is that of independent particles, without local fields or spin–orbit coupling. The free electrons' damping isn't calculated, but taken as 0.1 eV. The transitions between bands are smeared by 0.1 eV, and their lifetimes, which would smooth peaks and dips, are left out.", "A reflectance is a flat surface's at normal incidence, and the colour is that of its mirror reflection in daylight. They and ε are means over polarisations. The film is free-standing and has that mean ε, and the sunlight is AM1.5G. The sphere is far smaller than the wavelength, and a value for a range is a mean over photon energy.", "The lowest plasmon is taken as the first energy at which ε₁ rises through zero with an ε₂ under 2, or under 5 if that zero is sharp. The strongest peak of energy loss can lie far higher. Over 8 eV ε₁ often grazes zero, so the plasmon can be many eV wide, and another zero could have counted. Its energy hasn't been tested against measurement."], "values": {"unscreened_plasma_energy_of_free_electrons_eV": 5.0, "least_unscreened_plasma_energy_over_polarisations_eV": 4.25, "polarisation_of_plasmon_and_onset": "across c", "lowest_plasmon_eV": 11.22, "interband_onset_eV": null, "reflectance_percent": {"450 nm": 60, "550 nm": 64, "633 nm": 66, "650 nm": 67}, "permittivity_at_633_nm": {"ε1": -11, "ε2": 17}, "interband_ε2": {"0.5 eV": 84, "0.75 eV": 49, "1 eV": 42, "1.25 eV": 29, "1.5 eV": 25, "2 eV": 16, "3 eV": 10, "5 eV": 4.2}, "plasmonic_quality_−ε1/ε2_at_633_nm": 0.66, "colour_CIELAB": {"L*": 84, "a*": 0, "b*": 3, "C*": 3}, "sunlight_absorbed_by_an_opaque_piece_percent": 31, "daylight_through_a_10_nm_film_percent": 26, "width_of_hyperbolic_range_eV": 0.0, "absorption_of_a_small_sphere_in_water_um2_per_um3": {"400 to 700 nm": 18, "700 to 1350 nm": 4.2}, "mean_interband_ε2_from_800_to_2500_nm": 42}, "structure": {"cell": {"a": 6.176, "c": 27.797}, "sites": [["Sr", "3a", 0, 0, 0], ["Sr", "6c", 0, 0, 0.1422], ["Cu", "6c", 0, 0, 0.3359], ["In", "3b", 0, 0, 0.5], ["In", "18h", 0.1634, 0.8366, 0.2591]], "relaxed_in": "r²SCAN", "starting_structure": "a calculated one from the Alexandria database"}, "ground_state": {"method": "r²SCAN", "program": "dft", "energy_above_hull_meV_per_atom": 95, "magnetic_order": "none"}, "notes_on_the_results": {"notes": ["The free electrons' plasma energy is 5.00 eV (5.3 across c and 4.3 along c). The plasmon is given for light polarised across c, where the crystal conducts best. With the transitions between bands, the lowest plasmon lies at 11.22 eV, where that polarisation's ε₁ rises through zero and ε₂, with the free electrons' part, is 0.29.", "For light polarised across c, the ε₂ of the transitions between bands is already over 1 at 0.3 eV, the lowest energy that is looked at, so no onset is given. A clear window, in which it stays under 1 just above the plasmon, is looked for only where the plasmon lies under 5 eV.", "At 633 nm, depending on the polarisation, it reflects 63% across c and 73% along c, a contrast of 10 points.", "The absorption of a small sphere of it in water has no strong, clear peak between 0.5 and 5 eV, but rises to 127 μm² per μm³ by 5 eV. The sphere's plasmon needs ε₁ near −3.5 and a small ε₂."]}, "run_times": {"this_property": ["r²SCAN single point with independent-particle optics (12 atoms, 196 k-points, 182 bands, k·p interpolation between the k-points): 3.4 min on 4 vCPUs (Intel Xeon)."]}}